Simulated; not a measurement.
{"material": "amorphous SiO₂/largely crystalline HfO₂ with an oxide layer of 75% Ge and 25% Pa", "family": "dipole layers between amorphous silica and largely crystalline hafnia", "design": {"dopant": "Pa", "codopant": "Ge", "share": 75}, "added_cations_1e14_per_cm2": {"Ge": 5.44, "Pa": 1.81}, "method": "Learned potentials made this structure. NEP89 quenched the two films, and PET-MAD relaxed them, and then, with every mass set to 25 u, melted the middle of the stack at 5000 K, held it at 3200 K for 4.5 ps, cooled it to 1400 K in 9 ps and then to 100 K, and relaxed it. r²SCAN at 500 eV (PAW, Γ point, dipole correction) then relaxed it for up to 12 steps, towards 0.12 eV/Å. Atoms tagged 0 stayed where the potentials put them, and those tagged 2 moved as one body. The undoped stacks' and crystalline oxides' values were calculated beforehand in the DFT code, with the same PAW files. A threshold shift is the vacuum step of a blank, which is the same stack with a layer of HfO₂, less this stack's.", "check_against_measurements": "This method missed its check: for six elements, differences between mean shifts were 0.32 V off, where 0.25 was allowed and predicting no change gives 0.44. That supports a large change's direction, and not its size. The other quantities are unchecked. No measured shift was compared for Ge. No measured shift was compared for Pa.", "limits": "There is no silicon channel, gate metal or fixed charge, and the layer was put at the interface by hand. The potentials have no explicit long-range electrostatics. PET-MAD's energies favour large dipoles more than r²SCAN's do, so it probably exaggerates differences between layers. The slab's free faces can set its gap. The melt's height is fixed by an assumed volume for each oxide, which the added thickness mostly repeats.", "note": "This is one small glass. Its step scatters from glass to glass by 0.6 to 1.2 V, depending on the layer, so only the mean of many is a prediction. A state's shares are as the DFT code divides it among the atoms, and another division would give other shares.", "zero_of_the_shifts": "The blank only adds HfO₂ to HfO₂, which should shift nothing, yet its vacuum step lies 0.26 ± 0.05 V from that of the stack with no layer, for an unknown cause. So the zero of these shifts is unsure by about that much, and those from the blank were mostly more negative than the measured ones. This layer's mean shift is negative from the blank and positive from the stack with no layer, so the calculation doesn't show which way it moves a threshold.", "threshold_shift_of_all_cells_V": {"mean": -0.126, "standard_error": 0.066, "cells": 125, "mean_from_the_stack_with_no_layer": 0.135}, "r2SCAN": {"vacuum_step_hafnia_less_silica_eV": -1.681, "slab_gap_eV": 3.134, "highest_filled_state_shares": {"Si": 0.0, "O": 0.93, "Hf": 0.05, "Ge": 0.01, "Pa": 0.01}, "lowest_empty_state_shares": {"Si": 0.0, "O": 0.08, "Hf": 0.0, "Ge": 0.0, "Pa": 0.91}, "threshold_shift_V": -0.012, "largest_force_left_eV_per_angstrom": 0.153, "dopants": {"Ge": {"effective_coordination_number": 4.34, "oxygen_bond_angstrom": 1.801, "share_of_its_oxygens_on_Si": 0.21, "share_of_its_oxygens_on_Hf": 0.71}, "Pa": {"effective_coordination_number": 5.01, "oxygen_bond_angstrom": 2.16, "share_of_its_oxygens_on_Si": 0.42, "share_of_its_oxygens_on_Hf": 0.5}}, "Si_O_Si_bridges": 38, "oxygens_on_one_Si": 20, "O_O_bonds": 0}, "structure_from_the_learned_potentials": {"cell_angstrom": [10.5, 10.5, 29.0], "elements": "Si O O O O O Si O O O O O Si Si O Si O O O Si O O O Si O Si Si Si O O Si Si O Si Si Si O O O Si Si O Si O O Si O O O O O Si O Si O O O O Si O Si O Si O O O O O O O O O O O O O O O Hf Hf O O O O O Hf Hf Hf Hf O O O O O O O Hf O Hf Hf O Hf O Hf Hf O O O O O Hf O O O O O O Hf O O O Hf O O Hf Hf O Hf O O Hf O Hf Hf O Hf O O O O O O Hf Hf O O O Ge O O O O Ge O Ge Ge O Ge O Ge O O O O O Pa O Pa O", "tags": "1101111100111111100001001000011101100010000010000010101010100010111001111112221212212121112122112122222122211121121221121211111222122122111222111111111111111111111111111", "positions_angstrom": [[10.04, 2.113, 11.576], [9.39, 9.6, 12.643], [5.498, 1.942, 7.612], [5.2, 8.104, 11.945], [10.484, 3.511, 12.26], [4.632, 5.041, 16.379], [0.881, 7.721, 10.405], [3.323, 4.418, 10.147], [8.62, 5.064, 6.513], [3.021, 6.167, 7.819], [3.192, 2.385, 11.795], [8.626, 4.984, 11.355], [5.891, 7.674, 10.518], [9.451, 4.682, 12.745], [7.425, 6.567, 14.844], [9.567, 1.994, 15.74], [7.369, 7.238, 11.018], [2.45, 4.68, 5.61], [6.457, 4.384, 7.841], [3.416, 8.642, 6.074], [3.221, 0.674, 7.252], [8.39, 5.971, 8.947], [1.993, 8.897, 6.869], [6.089, 3.212, 6.79], [5.126, 6.207, 14.271], [8.752, 9.887, 7.135], [2.376, 6.126, 6.304], [6.188, 8.374, 7.624], [5.011, 3.895, 5.787], [4.019, 1.32, 9.662], [0.42, 9.914, 12.257], [4.007, 1.087, 11.29], [9.232, 0.253, 5.835], [8.6, 6.316, 10.499], [0.223, 4.674, 16.237], [0.744, 7.982, 7.396], [3.233, 3.182, 7.605], [9.786, 8.64, 7.307], [0.971, 7.481, 8.857], [7.53, 5.58, 7.628], [8.826, 3.444, 6.414], [0.48, 1.343, 7.452], [0.002, 1.269, 5.893], [3.533, 9.895, 5.043], [0.796, 9.271, 10.809], [3.462, 3.5, 6.006], [7.404, 2.807, 5.942], [4.726, 8.61, 7.007], [8.807, 0.345, 8.454], [3.287, 2.171, 5.099], [4.36, 8.983, 14.292], [3.953, 1.818, 8.154], [0.532, 1.005, 12.251], [2.821, 0.724, 5.646], [2.391, 7.112, 10.796], [9.991, 2.781, 5.486], [5.5, 1.154, 11.981], [9.069, 2.975, 7.956], [8.705, 9.926, 14.069], [6.768, 6.92, 7.206], [9.789, 1.638, 8.513], [0.836, 6.633, 6.466], [3.78, 3.883, 11.654], [7.237, 9.408, 6.961], [4.98, 6.51, 9.853], [10.328, 1.967, 9.981], [3.099, 4.823, 12.717], [3.229, 7.18, 5.392], [1.272, 0.677, 5.132], [0.623, 4.011, 17.653], [3.283, 10.217, 11.697], [6.118, 8.668, 9.24], [3.196, 2.22, 20.346], [5.755, 1.422, 19.871], [0.461, 1.311, 16.209], [9.982, 5.304, 23.908], [1.924, 5.31, 23.947], [7.492, 3.561, 22.139], [3.334, 5.144, 14.632], [0.776, 0.054, 23.528], [3.538, 3.308, 18.159], [10.019, 3.553, 21.95], [1.926, 8.803, 23.947], [5.531, 1.051, 16.093], [4.726, 5.316, 23.889], [4.681, 2.941, 16.45], [3.357, 8.808, 22.412], [10.141, 7.107, 19.858], [6.053, 8.068, 13.996], [9.309, 8.768, 15.104], [4.728, 1.815, 23.89], [3.786, 8.778, 20.28], [10.018, 7.055, 21.951], [4.767, 7.06, 21.93], [8.507, 5.656, 20.186], [8.704, 7.38, 18.399], [8.61, 5.311, 22.435], [8.597, 1.462, 20.219], [8.609, 1.811, 22.434], [0.777, 7.056, 23.529], [7.495, 7.063, 22.139], [6.017, 0.064, 23.522], [4.726, 8.813, 23.886], [0.717, 7.256, 14.667], [0.778, 3.555, 23.529], [2.238, 0.056, 22.129], [4.766, 3.559, 21.934], [9.861, 6.096, 16.222], [6.189, 3.17, 18.108], [1.117, 8.213, 19.248], [6.019, 3.562, 23.522], [3.428, 5.048, 20.3], [0.592, 1.512, 19.487], [7.166, 5.313, 23.952], [10.14, 5.948, 13.447], [2.241, 3.559, 22.132], [9.982, 8.812, 23.907], [8.371, 7.446, 16.425], [8.921, 1.011, 14.566], [1.928, 1.805, 23.947], [6.236, 7.843, 19.535], [6.019, 7.063, 23.519], [5.855, 5.308, 19.65], [8.545, 2.058, 16.97], [4.414, 6.803, 19.763], [3.256, 8.54, 12.769], [0.764, 5.382, 19.955], [3.358, 1.808, 22.415], [7.169, 1.815, 23.957], [7.491, 0.065, 22.14], [4.885, 3.361, 19.715], [7.166, 8.814, 23.953], [3.357, 5.31, 22.414], [5.42, 9.89, 19.805], [2.238, 7.058, 22.128], [8.609, 8.814, 22.433], [9.09, 8.964, 20.405], [1.392, 8.167, 16.283], [9.832, 10.257, 18.277], [4.765, 0.061, 21.934], [9.986, 1.805, 23.903], [10.017, 0.052, 21.948], [2.443, 8.601, 17.849], [7.441, 1.712, 18.544], [1.278, 9.053, 13.343], [4.534, 9.592, 17.974], [8.436, 1.878, 11.815], [5.793, 10.019, 16.821], [6.922, 10.303, 18.221], [6.297, 3.624, 15.158], [10.013, 7.031, 10.85], [8.191, 3.957, 13.515], [6.205, 5.384, 15.58], [2.31, 0.127, 17.805], [0.737, 0.739, 17.816], [3.336, 6.043, 9.561], [1.502, 5.342, 15.49], [9.766, 0.099, 20.036], [3.431, 3.166, 15.009], [7.261, 6.316, 19.079], [7.062, 5.973, 17.235], [5.411, 3.829, 11.933], [6.517, 8.62, 16.072], [7.15, 9.738, 13.76], [9.987, 3.52, 15.344], [1.66, 3.621, 19.549], [2.506, 6.991, 13.88], [6.769, 2.548, 12.992], [3.561, 6.987, 18.071]]}, "structure_after_r2SCAN": {"cell_angstrom": [10.5, 10.5, 29.0], "elements": "Si O O O O O Si O O O O O Si Si O Si O O O Si O O O Si O Si Si Si O O Si Si O Si Si Si O O O Si Si O Si O O Si O O O O O Si O Si O O O O Si O Si O Si O O O O O O O O O O O O O O O Hf Hf O O O O O Hf Hf Hf Hf O O O O O O O Hf O Hf Hf O Hf O Hf Hf O O O O O Hf O O O O O O Hf O O O Hf O O Hf Hf O Hf O O Hf O Hf Hf O Hf O O O O O O Hf Hf O O O Ge O O O O Ge O Ge Ge O Ge O Ge O O O O O Pa O Pa O", "tags": "1101111100111111100001001000011101100010000010000010101010100010111001111112221212212121112122112122222122211121121221121211111222122122111222111111111111111111111111111", "positions_angstrom": [[9.961, 2.014, 11.59], [9.267, 9.451, 12.673], [5.498, 1.942, 7.612], [5.067, 7.926, 11.911], [10.362, 3.409, 12.312], [4.3, 4.713, 16.314], [0.84, 7.608, 10.417], [3.268, 4.31, 10.089], [8.62, 5.064, 6.513], [3.021, 6.167, 7.819], [3.078, 2.242, 11.743], [8.526, 4.848, 11.285], [5.84, 7.572, 10.504], [9.266, 4.55, 12.717], [7.168, 6.261, 14.788], [9.285, 1.716, 15.807], [7.313, 7.138, 11.04], [2.45, 4.68, 5.61], [6.457, 4.384, 7.841], [3.416, 8.642, 6.074], [3.221, 0.674, 7.252], [8.387, 5.964, 8.939], [1.993, 8.897, 6.869], [6.089, 3.212, 6.79], [4.838, 5.976, 14.275], [8.752, 9.887, 7.135], [2.376, 6.126, 6.304], [6.188, 8.374, 7.624], [5.011, 3.895, 5.787], [4.016, 1.253, 9.644], [0.296, 9.799, 12.328], [3.905, 0.944, 11.252], [9.232, 0.253, 5.835], [8.551, 6.229, 10.504], [-0.061, 4.418, 16.181], [0.744, 7.982, 7.396], [3.233, 3.182, 7.605], [9.786, 8.64, 7.307], [0.952, 7.492, 8.863], [7.53, 5.58, 7.628], [8.826, 3.444, 6.414], [0.48, 1.343, 7.452], [0.002, 1.269, 5.893], [3.533, 9.895, 5.043], [0.736, 9.13, 10.91], [3.462, 3.5, 6.006], [7.404, 2.807, 5.942], [4.726, 8.61, 7.007], [8.807, 0.345, 8.454], [3.287, 2.171, 5.099], [4.186, 8.766, 14.253], [3.953, 1.818, 8.154], [0.412, 0.89, 12.282], [2.821, 0.724, 5.646], [2.351, 6.989, 10.794], [9.991, 2.781, 5.486], [5.386, 1.0, 11.979], [9.069, 2.975, 7.956], [8.503, 9.677, 14.079], [6.768, 6.92, 7.206], [9.789, 1.638, 8.513], [0.836, 6.633, 6.466], [3.674, 3.74, 11.591], [7.237, 9.408, 6.961], [4.972, 6.392, 9.807], [10.3, 1.945, 10.002], [2.966, 4.67, 12.641], [3.229, 7.18, 5.392], [1.272, 0.677, 5.132], [0.34, 3.76, 17.595], [3.197, 10.064, 11.643], [6.089, 8.6, 9.256], [2.625, 1.812, 20.271], [5.172, 1.0, 19.729], [0.151, 1.004, 16.308], [9.362, 4.864, 23.841], [1.305, 4.87, 23.881], [6.873, 3.121, 22.073], [3.031, 4.906, 14.574], [0.157, -0.386, 23.461], [3.095, 2.921, 18.087], [9.399, 3.113, 21.884], [1.306, 8.363, 23.881], [5.387, 0.778, 16.455], [4.107, 4.876, 23.822], [4.28, 2.674, 16.419], [2.737, 8.368, 22.346], [9.596, 6.662, 19.827], [5.856, 7.799, 13.941], [9.07, 8.499, 15.096], [4.108, 1.375, 23.824], [3.233, 8.353, 20.173], [9.399, 6.615, 21.885], [4.148, 6.62, 21.864], [7.929, 5.231, 20.131], [8.2, 6.984, 18.364], [7.99, 4.871, 22.369], [7.936, 0.995, 20.11], [7.99, 1.371, 22.368], [0.157, 6.616, 23.463], [6.875, 6.623, 22.073], [5.398, -0.376, 23.456], [4.107, 8.373, 23.82], [0.485, 7.1, 14.64], [0.159, 3.115, 23.463], [1.619, -0.384, 22.063], [4.147, 3.119, 21.868], [9.56, 5.806, 16.235], [5.738, 2.874, 18.086], [0.617, 7.701, 19.25], [5.4, 3.122, 23.456], [2.861, 4.611, 20.234], [-0.027, 1.146, 19.471], [6.547, 4.873, 23.885], [9.864, 5.837, 13.438], [1.622, 3.119, 22.066], [9.362, 8.372, 23.84], [8.078, 7.123, 16.384], [8.657, 0.759, 14.602], [1.309, 1.365, 23.88], [5.696, 7.404, 19.498], [5.4, 6.623, 23.453], [5.319, 4.897, 19.552], [8.237, 1.757, 17.018], [3.884, 6.355, 19.716], [3.069, 8.378, 12.739], [0.176, 4.917, 20.018], [2.738, 1.368, 22.349], [6.55, 1.375, 23.891], [6.871, -0.375, 22.074], [4.369, 2.938, 19.657], [6.547, 8.374, 23.886], [2.738, 4.87, 22.348], [4.901, 9.472, 19.765], [1.619, 6.618, 22.061], [7.989, 8.374, 22.367], [8.497, 8.524, 20.35], [1.057, 7.911, 16.31], [9.394, 9.762, 18.226], [4.146, -0.379, 21.867], [9.367, 1.365, 23.837], [9.398, -0.388, 21.882], [2.017, 8.221, 17.958], [6.849, 1.294, 18.339], [1.163, 8.987, 13.435], [4.088, 9.15, 17.879], [8.359, 1.756, 11.811], [5.44, 9.586, 16.864], [6.503, 9.774, 18.316], [5.984, 3.33, 15.039], [9.994, 6.877, 10.856], [7.983, 3.837, 13.456], [5.894, 5.087, 15.516], [1.868, -0.261, 18.01], [0.283, 0.306, 17.887], [3.318, 5.95, 9.545], [1.186, 5.105, 15.394], [9.124, -0.33, 19.957], [3.064, 2.913, 14.948], [6.735, 5.921, 18.997], [6.686, 5.626, 17.132], [5.299, 3.672, 11.877], [6.237, 8.306, 16.016], [6.971, 9.446, 13.715], [9.698, 3.222, 15.339], [1.13, 3.223, 19.533], [2.261, 6.813, 13.831], [6.645, 2.396, 12.924], [3.089, 6.558, 18.006]]}, "run_times": ["melt and quench of 2 cells with the learned potential PET-MAD, 64 runs (169 atoms): 3,075 to 6,263 s each on 4 vCPUs (AMD EPYC, Intel Xeon).", "r²SCAN relaxation, 128 runs (169 atoms): 196 to 2,552 s each on 16 vCPUs (AMD EPYC, Intel Xeon).", "HSE06 single point, 4 runs (169 atoms): 433 to 587 s each on 16 vCPUs (AMD EPYC)."]}